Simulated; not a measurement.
{"formula": "SrIrIn2", "space_group": "Cmcm", "property": "Bader charges", "method": {"name": "r²SCAN, with Bader's analysis of the density", "program": "our DFT code", "known_error": "In our tests on over 100 crystals, our DFT code's and VASP's mean charges of an element differed by 0.01 e in the median, and by about 0.3 e at most, in perchlorates, where our DFT code's match a calculation with all the electrons."}, "notes": ["A Bader charge is not an oxidation state: in a salt it's usually smaller, and in an alloy it also counts how the atoms share the space.", "Our own script averages the atoms' charges, and gives any maximum of the density on a bond between two like atoms of a non-metal or metalloid to those atoms.", "Electrons between the atoms, as in an electride, count as an atom's unless the density has a maximum there.", "The values leave out spin–orbit coupling."], "structure": {"cell": {"a": 4.395, "b": 11.094, "c": 7.965}, "sites": [["Sr", "4c", 0, 0.0594, 0.25], ["Ir", "4c", 0, 0.7813, 0.25], ["In", "8f", 0, 0.3429, 0.054]], "relaxed_in": "r²SCAN", "starting_structure": "a calculated one from the Materials Project"}, "values": {"mean_charges_e": {"Sr": 1.36, "Ir": -1.54, "In": 0.09}, "mean_basin_volumes_Å3": {"Sr": 19.4, "Ir": 27.9, "In": 24.9}}, "ground_state": {"method": "r²SCAN", "program": "our DFT code", "energy_above_hull_meV_per_atom": 0, "magnetic_order": "none"}, "run_times": {"this_property": ["Our DFT code, r²SCAN single point with Bader charges (8 atoms, 480 k-points): 18 s on 4 vCPUs (AMD EPYC)."]}}